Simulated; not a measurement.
{"formula": "K3SeBrF6", "space_group": "P4/mbm", "property": "effective masses", "method": {"name": "r²SCAN without spin–orbit coupling or phonons, as the bare bands' conductivity masses, averaged over each edge's carriers at 300 K", "program": "The DFT code and BoltzTraP2 26.3.1", "known_error": "We have no test on bands as narrow as its holes', whose masses depend strongly on the functional, and whose real carriers often hop as small polarons, while in our tests the electrons' masses of 12 semiconductors were 8% off HSE06's."}, "notes": ["A carrier's mass is the harmonic mean over directions.", "The distance to the next band is the least at one k-point, among the states within 0.1 eV of the edge.", "A density-of-states mass gives the effective density of states at 300 K, and can lie under the conductivity mass where a band isn't parabolic.", "The remaining notes are on the crystal's structure and ground state.", "The gap of a halide in r²SCAN is typically 25 to 35% too narrow, by our tests."], "structure": {"cell": {"a": 8.358, "c": 6.123}, "sites": [["K", "2a", 0, 0, 0], ["K", "4h", 0.1647, 0.6647, 0.5], ["Se", "2d", 0, 0.5, 0], ["Br", "2b", 0, 0, 0.5], ["F", "4g", 0.1643, 0.6643, 0], ["F", "8k", 0.3877, 0.8877, 0.2346]], "relaxed_in": "r²SCAN", "starting_structure": "a calculated one from the Open Quantum Materials Database"}, "values": {"electron_mass_mₑ": 2.8, "electron_masses_by_direction_mₑ": {"in the ab plane": 7.2, "along c": 1.3}, "electron_density_of_states_mass_mₑ": 4.6, "effective_density_of_conduction_states_at_300_K_per_cm3": 2.5e+20, "conduction_bottom_at": "M", "distance_to_the_next_conduction_band_eV": 0.0, "hole_mass_mₑ": 13, "hole_masses_by_direction_mₑ": {"in the ab plane": 29, "along c": 6.5}, "hole_density_of_states_mass_mₑ": 9.6, "effective_density_of_valence_states_at_300_K_per_cm3": 7.4e+20, "valence_top_at": "Z", "distance_to_the_next_valence_band_eV": 0.0}, "ground_state": {"method": "r²SCAN", "program": "dft", "energy_above_hull_meV_per_atom": 51, "magnetic_order": "none"}, "notes_on_the_results": {"notes": ["Two bands meet at the conduction bottom, to within 5 meV."]}, "run_times": {"this_property": ["r²SCAN single point with band energies, 4 runs (22 atoms, 24 k-points): from 8 s (bands at 24 k-points) to 66 s (bands at 320 k-points) on 16 vCPUs (Intel Xeon), summing to 2.2 min.", "r²SCAN single point with band energies (22 atoms, 24 k-points, bands at 17 k-points): 13 s on 4 vCPUs (Intel Xeon).", "BoltzTraP2, band interpolation and Boltzmann transport (22 atoms, 8 bands, 140 irreducible k-points): 3 s on 4 vCPUs (Intel Xeon).", "Together these used 37 vCPU-minutes."]}}